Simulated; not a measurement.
{"material": "A free film of monoclinic (P2₁/c) ZrO2 with (-111) faces, 6 layers of cations thick, at its crystal's own lattice, with 2 × (H2O taken up) on each face of the cell, doped with 1 × (1 Ti for Zr) in the cell", "series": ["A free film of monoclinic (P2₁/c) ZrO2 with (-111) faces, 6 layers of cations thick, at its crystal's own lattice, with both faces ended alike, doped with 1 × (1 Ti for Zr) in the cell. What changes is the ending.", "A free film of a compound in the phase monoclinic (P2₁/c) with (-111) faces, 6 layers of cations thick, at its crystal's own lattice, with 2 × (H2O taken up) on each face of the cell, doped with 1 × (1 Ti for the host's cation) in the cell. What changes is the compound.", "A free film of monoclinic (P2₁/c) ZrO2 with (-111) faces, 6 layers of cations thick, at its crystal's own lattice, with 2 × (H2O taken up) on each face of the cell, doped with 1 × (a dopant's neutral group) in the cell. What changes is the dopant.", "A free film of ZrO2, 6 layers of cations thick, with 4 in each, at its crystal's own lattice, with 2 × (H2O taken up) on each face of the cell, doped with 1 × (1 Ti for Zr) in the cell. What changes is the phase and its face."], "method": "Plane-wave PAW DFT in VASP 6.6.1, with static nuclei and a 600 eV cutoff, on a neutral periodic film of Zr23TiO52H8 with 14 Å of vacuum and a dipole correction. It was cut from the crystal's r²SCAN+rVV10 structure (indexed on a cell of 5.130, 5.234 and 5.291 Å at 90.0°, 99.1° and 90.0°), with a face of 6.760 × 7.328 Å at 63.6°. Energies are on a 1×2 k-mesh that is shifted off Γ. Levels are on a 2×2 one with Γ, which can miss a band's edge, and so are HSE06's energies, as differences from r²SCAN+rVV10's. One-shot HSE06 is HSE06's energy and levels on r²SCAN+rVV10's orbitals, without self-consistency. There is no vibrational energy, substrate or electrode. The cell has 24 cation sites, 4 in each layer, so the dopants aren't dilute. At each depth the learned potential PET-MAD, with an electrostatic term of ours, searched their sites and surroundings, from the undoped film's r²SCAN+rVV10 structure. The dopants stay in the named layers of cations, or for an anion beside them, and anything that only balances their charge may lie about a layer further. The middle is only 2 layers under a face's, so it isn't the bulk. It is both central layers, which dopants may share, so the sign of the vacuum's step there can depend on which the search took. The faces' water and hydroxyls start as in the undoped film. Their protons may move, and their O may be replaced or taken, but they weren't otherwise searched again. A vacancy is the undoped film's site that ends empty, so one at an adsorbed water's or hydroxyl's place means that this has filled the vacancy in the lattice. r²SCAN+rVV10 relaxed the lowest few, with every atom free and steps from PET-MAD, and the other functionals' values are single points on the lowest that keeps the phase, or failing that the lowest. For the solution energy the undoped film takes up 1 cation of rutile TiO2 and gives off 1 cation of monoclinic ZrO2. By our own mark, a doped film keeps its phase if the bonds of the half of its cations that lie furthest from the dopants are, as vectors, within 0.16 Å of the undoped film's on average.", "known_errors": ["r²SCAN+rVV10's segregation energies, against 4 estimated from annealed surfaces (Y in ZrO2 and Al2O3, Ca in MgO and Mg in Al2O3): 143% off on average (our mark is 50%), and 3 are too large in size; 4 of 4 have the right sign. This missed our marks. Their trends across dopants, and the solution energies, are unchecked.", "The crystals' ionisation energies in HSE06, one-shot or self-consistent, against 9 from photoemission on oxides and GaN: 7% off on average (our mark is 10%), and 3 are too large in size; the changes between them are 71% off (mark 50%), and 24 of 27 go the right way. This missed our marks.", "A search with twice the effort, from another seed, found a lower form, by over 0.05 eV a cell, in 3 of 35 of the dopants' depths that keep their phase. The largest gain was 1.05 eV a cell, or 70% of their mean solution energy.", "With hydrogen on the faces, the levels depend on which of several nearly tied arrangements is lowest. In 33 of our first 94 watered films with several forms, those within 0.1 eV of each other differed by over 0.5 eV in the vacuum's step, and by up to 1.9 eV, or 30% of an ionisation energy.", "In PBEsol, Quantum ESPRESSO's energies for each area differ from VASP's by 1.1% on average, in 82 of our bare films.", "On average over the 319 of our bare ZrO2 films that had both, one-shot HSE06 differs from self-consistent HSE06 by 0.2% in the energy for each area, +0.05 eV (+0.6%) in the ionisation energy and +0.12 eV (+2.4%) in the gap.", "A dopant's own empty level may be further off. One-shot gaps are wider than self-consistent ones by 10% in TiO2, 32% in CeO2, and within 5% of them in our other compounds that had both.", "A doped film often has several nearly tied forms, and which is lowest can change the vacuum's step by 1 eV, or as much as its whole size."], "thickness_at_the_crystal's_density_nm": 1.9, "segregation_energy_eV_per_Ti": {"about": "The film's energy with the dopants there, over that with them in its middle.", "in the top layer": {"r²SCAN+rVV10": -0.189, "r²SCAN": -0.186, "PBEsol": -0.133, "LDA": -0.223, "one-shot HSE06": -0.205, "methods_agree_on_the_sign": "yes"}, "in the second layer": {"r²SCAN+rVV10": -0.024, "r²SCAN": -0.007, "PBEsol": -0.01, "LDA": -0.038, "one-shot HSE06": -0.004, "methods_agree_on_the_sign": "too close to tell"}}, "about_the_edges": "Against the vacuum beside each face. The film's own edges are its last filled and first empty levels, wherever in the film they lie.", "the_undoped_film's_own_edges_eV": {"r²SCAN+rVV10": {"top": {"ionisation_energy": 6.61, "electron_affinity": 2.41}, "bottom": {"ionisation_energy": 6.61, "electron_affinity": 2.41}, "gap": 4.2}, "one-shot HSE06": {"top": {"ionisation_energy": 7.34, "electron_affinity": 1.97}, "bottom": {"ionisation_energy": 7.34, "electron_affinity": 1.97}, "gap": 5.37}}, "about_the_sites": "Coordinations are Hoppe's effective ones, with their weighted bond lengths, and charges are Bader's.", "with_the_dopants": {"in the top layer": {"search": "PET-MAD relaxed 377 starts, of which 0 left the phase, and r²SCAN+rVV10 relaxed 5. Of PET-MAD's starts, 5 came from the forms that like dopants or hosts take. The others ended +0.06, +0.06, +0.17 and +0.20 eV from this one.", "r²SCAN+rVV10_change_in_the_bonds_far_from_them_A": 0.01, "that_change_in_each_layer_from_the_top_A": [0.36, 0.09, 0.05, 0.02, 0.01, 0.01], "solution_energy_eV_per_Ti": {"r²SCAN+rVV10": 0.202, "r²SCAN": 0.196, "PBEsol": 0.213, "LDA": 0.187, "one-shot HSE06": 0.247, "methods_agree_on_the_sign": "yes"}, "change_from_the_undoped_film_in_the_top's_vacuum_over_the_bottom's_eV": {"r²SCAN+rVV10": -0.25, "r²SCAN": -0.25, "PBEsol": -0.26, "LDA": -0.28}, "the_film's_own_edges_eV": {"r²SCAN+rVV10": {"top": {"ionisation_energy": 6.37, "electron_affinity": 2.71}, "bottom": {"ionisation_energy": 6.62, "electron_affinity": 2.96}, "gap": 3.66}, "one-shot HSE06": {"top": {"ionisation_energy": 7.1, "electron_affinity": 1.79}, "bottom": {"ionisation_energy": 7.35, "electron_affinity": 2.04}, "gap": 5.31}}, "r²SCAN+rVV10_sites": [{"what": "Ti", "depth_under_the_top_layer_A": 0.15, "coordination": 4.7, "bond_A": 1.913, "bader_charge_e": 2.3}]}, "in the second layer": {"search": "PET-MAD relaxed 350 starts, of which 0 left the phase, and r²SCAN+rVV10 relaxed 3. Of PET-MAD's starts, 2 came from the forms that like dopants or hosts take. The others ended +0.02 and +0.04 eV from this one.", "r²SCAN+rVV10_change_in_the_bonds_far_from_them_A": 0.01, "that_change_in_each_layer_from_the_top_A": [0.04, 0.08, 0.03, 0.01, 0.01, 0.0], "solution_energy_eV_per_Ti": {"r²SCAN+rVV10": 0.367, "r²SCAN": 0.376, "PBEsol": 0.336, "LDA": 0.371, "one-shot HSE06": 0.448, "methods_agree_on_the_sign": "yes"}, "change_from_the_undoped_film_in_the_top's_vacuum_over_the_bottom's_eV": {"r²SCAN+rVV10": 0.19, "r²SCAN": 0.19, "PBEsol": 0.19, "LDA": 0.19}, "the_film's_own_edges_eV": {"r²SCAN+rVV10": {"top": {"ionisation_energy": 6.71, "electron_affinity": 3.26}, "bottom": {"ionisation_energy": 6.52, "electron_affinity": 3.07}, "gap": 3.45}, "one-shot HSE06": {"top": {"ionisation_energy": 7.44, "electron_affinity": 2.31}, "bottom": {"ionisation_energy": 7.25, "electron_affinity": 2.12}, "gap": 5.13}}, "r²SCAN+rVV10_sites": [{"what": "Ti", "depth_under_the_top_layer_A": 3.07, "coordination": 5.9, "bond_A": 2.012, "bader_charge_e": 2.35}]}, "in the middle": {"search": "PET-MAD relaxed 179 starts, of which 0 left the phase, and r²SCAN+rVV10 relaxed 3. Of PET-MAD's starts, 5 came from the forms that like dopants or hosts take. The others ended +0.00 and +0.02 eV from this one.", "r²SCAN+rVV10_change_in_the_bonds_far_from_them_A": 0.02, "that_change_in_each_layer_from_the_top_A": [0.02, 0.03, 0.09, 0.05, 0.02, 0.02], "solution_energy_eV_per_Ti": {"r²SCAN+rVV10": 0.391, "r²SCAN": 0.382, "PBEsol": 0.346, "LDA": 0.409, "one-shot HSE06": 0.452, "methods_agree_on_the_sign": "yes"}, "change_from_the_undoped_film_in_the_top's_vacuum_over_the_bottom's_eV": {"r²SCAN+rVV10": -0.07, "r²SCAN": -0.07, "PBEsol": -0.07, "LDA": -0.07}, "the_film's_own_edges_eV": {"r²SCAN+rVV10": {"top": {"ionisation_energy": 6.54, "electron_affinity": 3.11}, "bottom": {"ionisation_energy": 6.62, "electron_affinity": 3.19}, "gap": 3.43}, "one-shot HSE06": {"top": {"ionisation_energy": 7.27, "electron_affinity": 2.15}, "bottom": {"ionisation_energy": 7.34, "electron_affinity": 2.22}, "gap": 5.12}}, "r²SCAN+rVV10_sites": [{"what": "Ti", "depth_under_the_top_layer_A": 6.63, "coordination": 5.4, "bond_A": 1.996, "bader_charge_e": 2.33}]}}, "r²SCAN+rVV10_structure_with_the_dopants_in_the_top_layer": {"cell_A": [[6.76, 0.0, 0.0], [3.255, 6.566, 0.0], [0.0, 0.0, 35.2]], "fractional_positions": {"H": "0.2989 0.3250 0.8004; 0.0067 0.7233 0.7868; 0.4273 0.9961 0.7732; 0.4970 0.4986 0.7667; 0.0063 0.5284 0.2219; 0.4800 0.1875 0.2052; 0.7316 0.0348 0.2036; 0.1725 0.1316 0.1996", "O": "0.2783 0.2455 0.7805; 0.1437 0.6556 0.7731; 0.4861 0.8608 0.7603; 0.4897 0.4640 0.7405; 0.8540 0.0043 0.7401; 0.8480 0.5108 0.7270; 0.1058 0.1433 0.7222; 0.4957 0.1652 0.7019; 0.0821 0.6772 0.6982; 0.4452 0.7847 0.6895; 0.7866 0.2545 0.6685; 0.1566 0.3485 0.6560; 0.7245 0.8648 0.6540; 0.4017 0.5136 0.6353; 0.1266 0.8967 0.6322; 0.8045 0.5425 0.6134; 0.3702 0.0575 0.6087; 0.7348 0.1698 0.5989; 0.0949 0.6096 0.5779; 0.4591 0.7199 0.5674; 0.0230 0.2401 0.5627; 0.7010 0.8878 0.5466; 0.4257 0.2661 0.5396; 0.1059 0.9139 0.5237; 0.6685 0.4329 0.5187; 0.0298 0.5488 0.5077; 0.3999 0.9738 0.4880; 0.7607 0.0897 0.4774; 0.3231 0.6102 0.4723; 0.0034 0.2578 0.4573; 0.7275 0.6355 0.4483; 0.4090 0.2830 0.4331; 0.9698 0.8037 0.4284; 0.3300 0.9210 0.4180; 0.7029 0.3431 0.3975; 0.0632 0.4595 0.3872; 0.6243 0.9799 0.3821; 0.3072 0.6265 0.3666; 0.0305 0.0044 0.3590; 0.7104 0.6533 0.3430; 0.2692 0.1758 0.3381; 0.6408 0.2791 0.3268; 0.0034 0.7131 0.3081; 0.3656 0.8350 0.2988; 0.9247 0.3563 0.2912; 0.6031 0.9949 0.2724; 0.3321 0.3784 0.2708; 0.0233 0.0129 0.2546; 0.5631 0.5531 0.2505; 0.9494 0.6609 0.2343; 0.2386 0.1974 0.2151; 0.6334 0.1785 0.2063", "Zr": "0.2116 0.8373 0.7317; 0.1998 0.3809 0.7282; 0.7116 0.8291 0.7140; 0.5110 0.2077 0.6437; 0.0481 0.6504 0.6356; 0.4817 0.7525 0.6316; 0.0106 0.2020 0.6225; 0.8205 0.5801 0.5527; 0.3480 0.0240 0.5449; 0.7801 0.1283 0.5415; 0.3061 0.5750 0.5333; 0.1219 0.9487 0.4628; 0.6486 0.3953 0.4548; 0.0834 0.4967 0.4506; 0.6077 0.9453 0.4432; 0.4265 0.3181 0.3718; 0.9503 0.7650 0.3655; 0.3841 0.8695 0.3608; 0.9106 0.3136 0.3524; 0.7190 0.6913 0.2822; 0.2446 0.1396 0.2738; 0.6894 0.2419 0.2688; 0.2122 0.6896 0.2659", "Ti": "0.7878 0.2695 0.7189"}}, "run_times": ["a crystal's r²SCAN+rVV10 relaxation in VASP, with steps from PET-MAD (12 atoms): 274 s on 16 vCPUs (AMD EPYC).", "a search of the faces with the learned potential PET-MAD, 4 runs (72 to 84 atoms): 107 to 544 s each on 16 vCPUs (AMD EPYC, Intel Xeon).", "a film's r²SCAN+rVV10 relaxation in VASP, with steps from PET-MAD, 15 runs (72 to 84 atoms): 877 to 4,567 s each on 16 vCPUs (AMD EPYC).", "a search of the dopants' sites with the learned potential PET-MAD, 10 runs (84 atoms): 120 to 780 s each on 32 vCPUs (AMD EPYC, Intel Xeon).", "a search of the dopants' sites with the learned potential PET-MAD, 3 runs (84 atoms): 92 to 250 s each on 8 vCPUs (AMD EPYC).", "a film's single points in VASP, in r²SCAN+rVV10, r²SCAN, PBEsol and the LDA, with Bader's charges by critic2, 4 runs (84 atoms): 2,315 to 2,577 s each on 16 vCPUs (AMD EPYC, Intel Xeon).", "a film's one-shot HSE06 single point in VASP, after one in r²SCAN+rVV10, 4 runs (84 atoms): 1,437 to 2,565 s each on 32 vCPUs (AMD EPYC).", "a crystal's single points in VASP, in r²SCAN+rVV10, r²SCAN, PBEsol and the LDA, with Bader's charges by critic2, 2 runs (6 to 12 atoms): 170 to 253 s each on 8 vCPUs (AMD EPYC).", "a crystal's one-shot HSE06 single point in VASP, after one in r²SCAN+rVV10, 3 runs (6 to 12 atoms): 197 to 276 s each on 8 vCPUs (AMD EPYC).", "a crystal's r²SCAN+rVV10 relaxation in VASP, with steps from PET-MAD (6 atoms): 218 s on 8 vCPUs (AMD EPYC).", "a crystal's single points in VASP, in r²SCAN+rVV10, r²SCAN, PBEsol and the LDA, with Bader's charges by critic2 (12 atoms): 179 s on 16 vCPUs (AMD EPYC)."]}